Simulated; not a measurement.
{"fragment": "SiCl3CH3", "formula": "SiCH3Cl3", "face": "tetragonal MoSi₂(110)", "about": "Part of a network of reactions for the thermal atomic layer deposition of MoSi2 on itself. The slab was cut from the crystal at rev-vdW-DF2's lattice (a = 3.215, c = 7.867 Å), and is 6.8 Å thick, with its lowest 50% of atoms held and Mo and Si outermost. In rev-vdW-DF2 its surface energy is 8% above that of the lowest face that was tried, (112), at chemical potentials midway between those of the film's equilibria with its two neighbouring solids. In rev-vdW-DF2's tests of this slab with Cl, CO and an adatom, a finer k-mesh than the energies' moved an energy of adsorption by up to 0.005 eV (0.2%), a wider cell (where the site was the same) by 0.007 eV (0.3%), and more held layers by 0.04 eV (2.1%), where the percentages are of those energies' mean size. The film is taken to be this form of the crystal, though it may grow in another, or be amorphous.", "method": "Plane-wave PAW DFT. rev-vdW-DF2 made the structures and vibrations, from starts that learned potentials proposed, and r²SCAN+rVV10, optB88-vdW and RPBE are single points on those structures. optB88-vdW is close kin to rev-vdW-DF2, so their agreement shows little, and RPBE has no dispersion, so it binds large fragments too weakly. A star marks what is adsorbed. Each fragment is alone in its cell on a clean face, where a film that grows is crowded and rough. Energies are electronic, with no zero-point energy unless they say so. The slab is Mo28Si56, with its lowest 42 atoms held, in a cell of 1.25 nm² by 25 Å, with a dipole correction. Its k-mesh is 2×2 shifted for structures and 3×3 for energies, which are extrapolated from a Gaussian smearing of 0.2 eV. Each energy had a search for lower electronic states. rev-vdW-DF2's also tested for a magnet, and the other methods have spin only where it found one. Free molecules and solids were relaxed in rev-vdW-DF2 too, in cells and meshes of their own, and each method has one cutoff for them and the slab. Atoms count as bonded within 1.22 times the sum of their covalent radii plus 0.1 Å, and hollows of different stacking aren't told apart. Wavenumbers are with the slab held still, so by the reduced mass the stretch of a bond to one of its atoms is too low, by up to about half where that atom is much the lighter.", "search": "The learned potential PET-MAD relaxed 112 starts, which were made by bringing the free molecule down onto the face, so a form that lies behind a barrier isn't among them. It then tried 96 changes to the lowest. Another learned potential relaxed 144 more starts. DFT relaxed 5 of the proposed structures.", "known_errors": ["Against 9 binding energies of H, O and small molecules on Ru, Rh and Ir, derived from measurements, the mean absolute error was 0.33 eV (29% of the mean size) in rev-vdW-DF2, 0.49 (43%) in r²SCAN+rVV10, 0.33 (29%) in optB88-vdW and 0.29 (25%) in RPBE. In rev-vdW-DF2, all of them were too strong. RPBE's error is mostly that of NH₃ and two alkanes, which it binds too weakly or not at all. In rev-vdW-DF2, 7 differences between them of over 0.2 eV (0.61 on average) were 25% off, and 100% had the right sign. So rev-vdW-DF2 missed our pass mark (0.2 eV and 25%, with differences under 50% off and 85% right in sign). Trends between faces are barely tested. No measured case had a halogen, a precursor or a large ligand, or was on Mo or a compound.", "A random 75 early fragments were searched again, about three times as hard and from another seed. In rev-vdW-DF2 that found a state over 0.1 eV lower (3% of a mean formation energy) in 6 of them, by at most 0.8 eV. The larger ones among them had had about 50 to 65 starts on PET-MAD, where later ones have 112."], "adsorption_energy_eV": {"reaction": "SiCl3CH3(g) → SiCl3CH3*", "rev-vdW-DF2": -1.7, "r²SCAN+rVV10": -1.56, "optB88-vdW": -1.73, "RPBE": -0.23, "range": "1.50 eV, 115% of their mean size (0.17 eV without RPBE)", "signs": "agree"}, "formation_energy_eV": {"reaction": "CH4(g) + SiH4(g) + 3 HCl(g) → SiCl3CH3* + 4 H2(g)", "rev-vdW-DF2": -4.08, "r²SCAN+rVV10": -4.05, "optB88-vdW": -4.19, "RPBE": -2.19, "range": "2.00 eV, 55% of their mean size (0.14 eV without RPBE)", "signs": "agree"}, "desorption": {"about": "Whole, by detailed balance with an ideal gas, assuming that every collision sticks with no barrier, on 15 sites a nm². It may react sooner. The adsorbate's atoms vibrate harmonically on a rigid slab, with imaginary modes and those under 50 cm⁻¹ raised to that, which understates the entropy of what is loosely bound.", "°C": [200, 300, 400], "rev-vdW-DF2_zero_point_change_on_adsorbing_eV": -0.01, "free_energy_of_adsorption_at_10_Pa_eV": {"rev-vdW-DF2": [-0.43, -0.17, 0.08], "r²SCAN+rVV10": [-0.29, -0.03, 0.22], "optB88-vdW": [-0.46, -0.2, 0.05]}, "log10_rate_constant_per_s": {"rev-vdW-DF2": [-0.7, 2.2, 4.3], "r²SCAN+rVV10": [0.8, 3.5, 5.4], "optB88-vdW": [-1.1, 2.0, 4.1], "range": [1.9, 1.5, 1.3]}, "unbound_at_this_structure_or_too_weakly_bound_for_a_rate_in": ["RPBE"]}, "in_rev-vdW-DF2": {"bonded": "Si to 1 Si; Cl to 1 Mo (×3)", "bonds_to_the_slab_Å": {"Si5–Si(s)": [2.42], "Cl6–Mo(s)": [2.56], "Cl7–Mo(s)": [2.56], "Cl8–Mo(s)": [2.61]}, "own_bonds_Å": {"C1–H2": 1.1, "C1–H3": 1.1, "C1–H4": 1.1, "C1–Si5": 1.88, "Si5–Cl6": 2.38, "Si5–Cl7": 2.38, "Si5–Cl8": 2.31}, "bader_charge_e": -0.87, "bader_charges_e": {"C1": -0.69, "H2": 0.03, "H3": 0.03, "H4": 0.03, "Si5": 1.68, "Cl6": -0.64, "Cl7": -0.64, "Cl8": -0.67}, "work_function_eV": {"clean": 4.45, "with_it": 4.48}, "d_band_centre_of_the_bonded_atoms_when_clean_eV": -0.11, "largest_move_of_a_slab_atom_Å": 0.18, "wavenumbers_cm-1": "52 62 66 87 100 163 168 196 197 221 224 234 266 273 289 685 775 781 1225 1398 1400 2950 3039 3041", "poses_and_their_eV_above_it_on_the_structures_mesh": [["Si to 1 Si; Cl to 1 Mo (×3)", 0.0], ["Cl to 1 Mo", 1.0], ["Cl to 1 Mo (×2)", 1.05]], "structure_Å": "C1 0.00 0.00 4.48; H2 1.04 -0.20 4.79; H3 -0.32 0.97 4.88; H4 -0.65 -0.79 4.87; Si5 -0.10 0.02 2.60; Cl6 0.53 -2.27 2.48; Cl7 1.33 1.92 2.49; Cl8 -2.37 0.45 2.54; Si(s) -0.05 0.01 0.18; Mo(s) 0.78 -2.50 -0.06; Mo(s) 1.65 2.03 -0.05; Mo(s) -2.66 0.51 -0.05"}, "run_times": ["a search for a fragment's poses with the learned potential PET-MAD (92 atoms): 570 s on 16 vCPUs (Intel Xeon).", "relaxations with a learned potential, and not DFT (92 atoms): 32 s on one shared H100.", "rev-vdW-DF2 relaxation of a slab, 6 runs (84 to 92 atoms): 23 to 535 s each on 16 vCPUs (AMD EPYC, Intel Xeon).", "rev-vdW-DF2 single point on a slab, with a search for lower electronic states, 3 runs (84 to 92 atoms): 23 to 504 s each on 16 vCPUs (AMD EPYC, Intel Xeon).", "r²SCAN+rVV10 single point on a slab, with a search for lower electronic states, 2 runs (84 to 92 atoms): 89 to 420 s each on 16 vCPUs (AMD EPYC).", "optB88-vdW single point on a slab, with a search for lower electronic states, 2 runs (84 to 92 atoms): 34 to 113 s each on 16 vCPUs (AMD EPYC, Intel Xeon).", "RPBE single point on a slab, with a search for lower electronic states, 2 runs (84 to 92 atoms): 37 to 110 s each on 16 vCPUs (AMD EPYC, Intel Xeon).", "rev-vdW-DF2 force constants of an adsorbate by finite differences in the DFT code, 2 runs (92 atoms): 489 to 578 s each on 16 vCPUs (Intel Xeon)."]}